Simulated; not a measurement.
{"formula": "NaPuVBr6", "space_group": "P-31c", "property": "band gap", "method": {"name": "HSE06, without phonons or spin–orbit coupling", "program": "dft", "known_error": "We have no test on such magnets, and in our tests on four magnetic dioxides of actinides HSE06 missed the measured gap by 0.3 eV on average."}, "notes": ["The least direct gap is taken within one spin.", "Excitations within a partly filled d shell can absorb light far below this gap.", "Spin–orbit coupling, which is left out, splits a partly filled f shell, and may change this gap markedly.", "The remaining notes are on the crystal's structure and ground state.", "A partly filled 5f shell has several states in r²SCAN, and a calculation can end in one that is up to 0.1 eV per atom above the lowest, with another gap and another ranking of the magnetic orders.", "r²SCAN puts the filled 5f levels of plutonium too high and the empty ones too low, so the real gap may be much wider than r²SCAN's, as it was by 1.5 to 2 eV in our tests of three dioxides.", "r²SCAN+U+rVV10 can choose the wrong magnetic order, or give one to a crystal that really has none."], "caution": "The crystal's structure or ground state is in some doubt; see the notes after the results.", "structure": {"cell": {"a": 6.988, "c": 12.836}, "sites": [["Na", "2b", 0, 0, 0], ["Pu", "2c", "1/3", "2/3", 0.25], ["V", "2d", "2/3", "1/3", 0.25], ["Br", "12i", 0.0242, 0.3613, 0.628]], "relaxed_in": "r²SCAN+U+rVV10 (U = 1 eV on V)", "starting_structure": "a calculated one from the Alexandria database"}, "values": {"band_gap_eV": 2.71, "gap_type": "indirect, but nearly direct", "valence_top_at": "L", "conduction_bottom_at": "M", "least_direct_gap_eV": 2.72, "least_direct_gap_at": "M", "band_gap_with_spin_orbit_eV": null, "sizes_of_the_largest_moments_within_atomic_spheres_μB": {"Pu": 4.81, "V": 2.59}}, "ground_state": {"method": "r²SCAN+U+rVV10", "program": "dft", "energy_above_hull_meV_per_atom": 33, "band_gap_eV": 1.1, "band_gap_with_spin_orbit_eV": 0.95, "magnetic_order": "ferromagnetic", "kind_of_order_is_decided_in_this_method": false}, "notes_on_the_results": {"notes": ["At their nearest, the two edges' k-points lie 0.24 Å⁻¹ apart.", "Both edges belong to the majority spin.", "HSE06 with spin–orbit coupling isn't set up here for magnets. The change that the coupling makes in r²SCAN+U+rVV10 would leave a gap of 2.56 eV, but what it does to this partly filled shell there needn't hold in HSE06.", "The remaining notes are on the crystal's structure and ground state.", "The ground state's moments on plutonium are the spins alone, without the orbital moments that spin–orbit coupling brings. The real moments on plutonium, and their order, may be quite different, or they may vanish.", "The magnetic order is undecided, since the lowest states are too close to rank with confidence.", "A distortion to a lower symmetry strains the crystal by up to 0.2% and shifts atoms by up to 0.01 Å, which is averaged out in the structure that is given."]}, "run_times": {"this_property": ["HSE06 single point with band energies (18 atoms, 18 k-points, bands at 7 k-points, spin-polarised): 18 min on 16 vCPUs (Intel Xeon).", "HSE06 single point with band energies (18 atoms, 18 k-points, bands at 7 k-points, spin-polarised): 16 min on 32 vCPUs (Intel Xeon).", "PBEsol+U single point, 2 runs (18 atoms, 9 k-points, spin-polarised): 74 to 77 s each on 4 vCPUs (Intel Xeon).", "PBEsol+U single point (18 atoms, 9 k-points, spin-polarised): 57 s on 16 vCPUs (Intel Xeon).", "PBEsol+U search for the lowest filling of the orbitals (18 atoms, 9 k-points, spin-polarised, light settings): 12 min on 4 vCPUs (Intel Xeon).", "Together these used 14 vCPU-hours."]}}